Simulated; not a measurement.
{"formula": "C12H18Cl2N2PdS", "space_group": "P-1", "property": "orbital make-up of the electronic states", "method": {"name": "r²SCAN+rVV10, with Löwdin's projections of the states", "program": "our DFT code", "known_error": "In our tests on 61 crystals, our DFT code and VASP agreed within 0.05 eV on a centre and 1 point on a share nine times in ten, but another choice of orbitals often changes a share by 10 to 60% of itself, and typically moves a centre by 0.1 eV, or by 0.3 for an early metal's d and 0.7 for a metal's p."}, "notes": ["Our DFT code projects the states on free atoms' orbitals, made orthogonal by Löwdin's method, and our own script averages over energy, so counts and shares are approximate.", "A shell's centre is the mean energy of the middle 80% of its filled states, over all its element's atoms, and its marks are the means around their 10% and 90% points. Its count includes its share of the bonds, so a formally empty shell has one too.", "Energies are from the valence-band top, and states are counted down to −12 eV. A shell may have gaps between its marks, so its centre is a mean and needn't be a level. Weight in a distant band can pull a mark far out, and the centre too.", "The shares of the highest filled and the lowest empty state are means over any states that are degenerate with them. Those within 0.3 eV can differ, since a flatter band nearby can outweigh that state.", "The rest of the states lies in shells that aren't named, such as most elements' outer s, or in no orbital, as between the atoms. Most metals' empty p shells aren't projected on, so their neighbours' counts and shares take in part of that weight.", "The remaining notes are on the crystal's structure and ground state.", "In a crystal of molecules, the gap in r²SCAN+rVV10 was typically 35 to 45% narrower than by G₀W₀ in our tests."], "caution": "Some of these results are doubtful; see the notes after them.", "structure": {"cell": {"a": 7.924, "b": 8.323, "c": 11.28, "alpha": 93.62, "beta": 101.94, "gamma": 100.07}, "sites": [["N", "2i", 0.2322, 0.3748, 0.1833], ["N", "2i", 0.2643, 0.0118, 0.4085], ["H", "2i", 0.0937, 0.2467, 0.7576], ["H", "2i", 0.0929, 0.352, 0.5555], ["H", "2i", 0.1191, 0.58, 0.1476], ["H", "2i", 0.1478, 0.7817, 0.6241], ["H", "2i", 0.1581, 0.4741, 0.018], ["H", "2i", 0.2028, 0.4947, 0.3426], ["H", "2i", 0.2942, 0.2559, 0.0337], ["H", "2i", 0.3109, 0.3267, 0.3657], ["H", "2i", 0.3708, 0.0142, 0.5914], ["H", "2i", 0.3607, 0.7428, 0.0758], ["H", "2i", 0.3869, 0.7742, 0.2964], ["H", "2i", 0.4016, 0.2272, 0.7289], ["H", "2i", 0.4172, 0.138, 0.2843], ["H", "2i", 0.4184, 0.5118, 0.6798], ["H", "2i", 0.435, 0.0508, 0.1402], ["H", "2i", 0.4822, 0.3517, 0.1453], ["H", "2i", 0.4794, 0.5842, 0.0859], ["H", "2i", 0.4848, 0.4023, 0.565], ["Pd", "2i", 0.0095, 0.7879, 0.8359], ["C", "2i", 0.0047, 0.8088, 0.3225], ["C", "2i", 0.0067, 0.7512, 0.4355], ["C", "2i", 0.1395, 0.8243, 0.5346], ["C", "2i", 0.1374, 0.9389, 0.3153], ["C", "2i", 0.2137, 0.5197, 0.1132], ["C", "2i", 0.2647, 0.9542, 0.5166], ["C", "2i", 0.3025, 0.4338, 0.3152], ["C", "2i", 0.3491, 0.2799, 0.1316], ["C", "2i", 0.36, 0.1214, 0.1867], ["C", "2i", 0.3873, 0.6396, 0.1275], ["C", "2i", 0.4683, 0.6969, 0.2616], ["C", "2i", 0.4788, 0.5526, 0.3383], ["S", "2i", 0.1386, 1.0035, 0.1655], ["Cl", "2i", 0.1664, 0.5809, 0.8048], ["Cl", "2i", 0.2631, 0.986, 0.8701]], "relaxed_in": "r²SCAN+rVV10", "starting_structure": "a measured one from the Crystallography Open Database"}, "values": {"filled_shells": {"N 2p": {"electrons_per_atom": 3.5, "centre_eV": -4.68, "lower_mark_eV": -10.1, "upper_mark_eV": -1.2}, "H 1s": {"electrons_per_atom": 0.7, "centre_eV": -5.43, "lower_mark_eV": -10.1, "upper_mark_eV": -2.4}, "Pd 4d": {"electrons_per_atom": 8.8, "centre_eV": -1.57, "lower_mark_eV": -4.2, "upper_mark_eV": -0.2}, "C 2p": {"electrons_per_atom": 2.9, "centre_eV": -5.01, "lower_mark_eV": -9.3, "upper_mark_eV": -1.9}, "S 3p": {"electrons_per_atom": 3.8, "centre_eV": -3.93, "lower_mark_eV": -7.7, "upper_mark_eV": -0.9}, "Cl 3p": {"electrons_per_atom": 5.5, "centre_eV": -1.62, "lower_mark_eV": -3.5, "upper_mark_eV": -0.4}}, "shares_within_0.3_eV_of_the_valence_band_top_percent": {"Pd 4d": 48, "Cl 3p": 21, "S 3p": 9, "C 2p": 9, "N 2p": 5, "H 1s": 2, "the rest": 6}, "shares_within_0.3_eV_of_the_conduction_band_bottom_percent": {"Pd 4d": 37, "Cl 3p": 21, "N 2p": 11, "S 3p": 11, "C 2p": 10, "H 1s": 1, "the rest": 8}, "shares_of_the_highest_filled_state_percent": {"Pd 4d": 47, "Cl 3p": 19, "S 3p": 13, "C 2p": 9, "N 2p": 5, "H 1s": 2, "the rest": 6}, "shares_of_the_lowest_empty_state_percent": {"Pd 4d": 39, "Cl 3p": 21, "N 2p": 12, "S 3p": 11, "C 2p": 8, "H 1s": 2, "the rest": 8}}, "ground_state": {"method": "r²SCAN+rVV10", "program": "our DFT code", "energy_above_hull_meV_per_atom": 198, "magnetic_order": "none"}, "notes_on_the_results": {"notes": ["What a shell has below the lowest energy that is counted, as in the 2s bands of N, O and F, is left out, so its count can be short. That limit may run through a band here, so the marks and centres of N 2p and H 1s may depend on it."]}, "run_times": {"this_property": ["Our DFT code, r²SCAN+rVV10 single point with density of states (72 atoms, 36 k-points, 280-point k-mesh for the density of states): 2.4 min on 16 vCPUs (AMD EPYC)."]}}